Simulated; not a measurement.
{"formula": "MgV4S8", "space_group": "F-43m", "property": "phonon spectrum", "method": {"name": "harmonic phonons by finite displacements in r²SCAN", "program": "The DFT code for the forces and phonopy 4.13 for the interpolation, with our own scripts for the force constants and sums", "known_error": "In our tests of r²SCAN on magnetic insulators, mostly with a U, the highest optical frequency at Γ, without any longitudinal shift, was typically 1% from the measured one and at worst 35% (17 crystals), and the entropy, which lacks the spins' part, up to 22% too low (4)."}, "notes": ["The force constants are from frozen waves at 3 distinct wavevectors, on a superlattice that is at least 13 Å across.", "The LO–TO splitting is from Born charges and ε∞ found by perturbation theory with PBEsol+U, on the crystal as relaxed in PBEsol+U, with a U of 2.4 eV on V, so the longitudinal modes and the highest frequency are less sure than the rest.", "The sums over the modes are given whether or not the crystal survives to each temperature, and leave out anharmonicity, thermal expansion and the spins' part.", "An instability between the calculated wavevectors could be missed, as could a weak one to a uniform strain.", "The Debye temperature is that of a Debye spectrum with the same mean frequency, and can lie far from the usual one, which rests on the sound waves.", "The dispersion's lines are in the reciprocal axes of the conventional cell, and run from Γ up to the wave that doubles the primitive cell. A point with * is interpolated, which is least sure for the lowest branches, and can make a real mode imaginary. At ζ = 0 the longitudinal modes have their shift for that direction.", "The remaining notes are on the crystal's structure and ground state.", "r²SCAN can choose the wrong magnetic order, or give one to a crystal that really has none."], "caution": "The crystal's structure or ground state is in some doubt; see the notes after the results.", "values": {"has_imaginary_modes": false, "highest_frequency_cm-1": 431, "optical_frequencies_at_gamma_cm-1": [120, 120, 120, 171, 171, 171, 185, 185, 216, 216, 216, 219, 219, 219, 240, 240, 240, 244, 244, 270, 270, 270, 290, 290, 293, 295, 295, 295, 379, 394, 405, 405, 405, 414, 414, 414], "frequencies_at_zone_boundary_cm-1": {"L": [68, 68, 117, 119, 119, 142, 162, 162, 182, 182, 183, 207, 216, 216, 220, 230, 230, 242, 242, 249, 252, 252, 266, 271, 278, 278, 283, 283, 293, 293, 319, 356, 375, 402, 402, 404, 404, 421, 430], "X": [95, 95, 108, 108, 133, 138, 167, 173, 173, 173, 195, 195, 206, 224, 226, 234, 234, 242, 246, 247, 247, 264, 273, 274, 276, 280, 280, 281, 290, 290, 317, 352, 372, 401, 401, 407, 407, 410, 431]}, "dispersion_cm-1": {"(ζ, 0, 0)": {"ζ = 0": [0, 0, 0, 120, 120, 120, 171, 171, 171, 185, 185, 216, 216, 216, 219, 219, 220, 240, 240, 241, 244, 244, 270, 270, 270, 290, 290, 293, 295, 295, 308, 379, 394, 405, 405, 408, 414, 414, 414], "ζ = 1/2*": [60, 60, 91, 117, 117, 128, 170, 171, 171, 176, 195, 205, 205, 220, 225, 230, 230, 242, 242, 244, 246, 254, 272, 273, 273, 276, 285, 285, 294, 294, 314, 367, 376, 403, 403, 411, 411, 413, 425], "ζ = 1": [95, 95, 108, 108, 133, 138, 167, 173, 173, 173, 195, 195, 206, 224, 226, 234, 234, 242, 246, 247, 247, 264, 273, 274, 276, 280, 280, 281, 290, 290, 317, 352, 372, 401, 401, 407, 407, 410, 431]}, "(ζ, ζ, 0)": {"ζ = 0": [0, 0, 0, 120, 120, 120, 171, 171, 171, 185, 185, 216, 216, 216, 219, 219, 220, 240, 240, 241, 244, 244, 270, 270, 270, 290, 290, 293, 295, 295, 308, 379, 394, 405, 405, 408, 414, 414, 414], "ζ = 1/2*": [67, 86, 109, 114, 124, 134, 161, 161, 181, 182, 191, 209, 214, 215, 223, 229, 230, 242, 242, 247, 252, 253, 268, 272, 277, 279, 283, 283, 292, 293, 320, 356, 374, 402, 404, 404, 408, 418, 428], "ζ = 1": [95, 95, 108, 108, 133, 138, 167, 173, 173, 173, 195, 195, 206, 224, 226, 234, 234, 242, 246, 247, 247, 264, 273, 274, 276, 280, 280, 281, 290, 290, 317, 352, 372, 401, 401, 407, 407, 410, 431]}, "(ζ, ζ, ζ)": {"ζ = 0": [0, 0, 0, 120, 120, 120, 171, 171, 171, 185, 185, 216, 216, 216, 219, 219, 220, 240, 240, 241, 244, 244, 270, 270, 270, 290, 290, 293, 295, 295, 308, 379, 394, 405, 405, 408, 414, 414, 414], "ζ = 1/4*": [45, 45, 90, 118, 121, 121, 166, 166, 180, 183, 183, 213, 213, 215, 218, 228, 228, 240, 240, 246, 248, 248, 268, 274, 274, 279, 286, 286, 294, 294, 315, 370, 378, 404, 404, 409, 409, 418, 423], "ζ = 1/2": [68, 68, 117, 119, 119, 142, 162, 162, 182, 182, 183, 207, 216, 216, 220, 230, 230, 242, 242, 249, 252, 252, 266, 271, 278, 278, 283, 283, 293, 293, 319, 356, 375, 402, 402, 404, 404, 421, 430]}}, "density_of_states": {"bin_width_cm-1": 25, "percent_of_modes": [0, 0, 2, 3, 7, 3, 5, 8, 9, 15, 9, 15, 3, 0, 4, 1, 13, 2]}, "mean_frequency_cm-1": 252, "mean_frequency_by_element_cm-1": {"Mg": 287, "V": 227, "S": 260}, "debye_temperature_of_the_mean_frequency_K": 483, "widest_gap_cm-1": 26, "branch_groups": [{"branches": 6, "range_cm-1": [0, 142], "kinetic_energy_percent": {"S": 49, "V": 47}}, {"branches": 24, "range_cm-1": [157, 295], "kinetic_energy_percent": {"S": 63, "V": 31}}, {"branches": 1, "range_cm-1": [308, 322], "kinetic_energy_percent": {"S": 59, "V": 39}}, {"branches": 2, "range_cm-1": [348, 394], "kinetic_energy_percent": {"S": 85, "V": 13}}, {"branches": 6, "range_cm-1": [401, 431], "kinetic_energy_percent": {"S": 59, "Mg": 21, "V": 20}}], "zero_point_energy_meV_per_atom": 46.8, "vibrational_free_energy_meV_per_atom": {"50 K": 47, "100 K": 45, "200 K": 34, "298 K": 14, "600 K": -89, "1000 K": -284}, "vibrational_entropy_J_per_K_mol_atoms": {"50 K": 1.2, "100 K": 5.5, "200 K": 15.8, "298 K": 23.9, "600 K": 40.2, "1000 K": 52.6}, "isochoric_heat_capacity_J_per_K_mol_atoms": {"50 K": 3.0, "100 K": 10.3, "200 K": 18.8, "298 K": 21.8, "600 K": 24.1, "1000 K": 24.6}, "isochoric_specific_heat_at_298_K_J_per_g_K": 0.585, "mean_on_site_force_constant_N_per_m": {"Mg": 136, "V": 181, "S": 144}, "rms_displacement_along_one_axis_at_298_K_Å": {"Mg": 0.091, "V": 0.08, "S": 0.085}, "rms_displacement_along_one_axis_at_0_K_Å": {"Mg": 0.055, "V": 0.043, "S": 0.049}}, "structure": {"cell": {"a": 9.869}, "sites": [["Mg", "4a", 0, 0, 0], ["V", "16e", 0.3888, 0.3888, 0.3888], ["S", "16e", 0.1388, 0.1388, 0.1388], ["S", "16e", 0.6246, 0.6246, 0.6246]], "relaxed_in": "r²SCAN", "starting_structure": "a calculated one from the Materials Project"}, "ground_state": {"method": "r²SCAN", "program": "dft", "energy_above_hull_meV_per_atom": 11, "magnetic_order": "ferromagnetic"}, "notes_on_the_results": {"notes": ["The optical frequencies at Γ are without the shift of the longitudinal modes, which takes none above the highest.", "The zone's boundary is listed only where a wave doubles the cell. The softest mode there has 52% of its kinetic energy on S and 45% on V, and moves the atoms mostly across the wavevector. S moves furthest.", "The forces are those of its calculated ferromagnetic order at 0 K.", "The remaining notes are on the crystal's structure and ground state.", "Learned potentials relaxed some other structures of this formula and put them higher, and DFT didn't calculate them, so one may still be lower.", "Without a U, the gap in r²SCAN of a compound with moments on an open d shell can be several times too narrow."]}, "run_times": {"this_property": ["r²SCAN single point (13 atoms, 6×6×6 k-mesh, spin-polarised): 41 s on 4 vCPUs (Intel Xeon).", "r²SCAN single point, 23 runs (spin-polarised): from 32 s (13 atoms, 6×6×6 k-mesh) to 3.4 min (26 atoms, 108 k-points) on 16 vCPUs, summing to 40 min.", "PBEsol+U single point, 5 runs (13 atoms, spin-polarised): from 7 s (3×3×3 k-mesh, light settings) to 20 s (6×6×6 k-mesh) on 4 vCPUs (Intel Xeon), summing to 56 s.", "PBEsol+U search for the lowest filling of the orbitals, 2 runs (13 atoms, 16 k-points, spin-polarised, light settings): 5 to 6 s each on 4 vCPUs (Intel Xeon).", "PBEsol+U relaxation (13 atoms, 5×5×5 k-mesh, spin-polarised, 6 steps): 26 s on 4 vCPUs (Intel Xeon).", "PBEsol+U single point with band energies, 2 runs (13 atoms, 6×6×6 k-mesh, spin-polarised): 36 s (bands at 22 k-points) and 37 s (bands at 30 k-points) on 4 vCPUs (Intel Xeon).", "PBEsol+U DFPT permittivity and Born charges with their ground state (13 atoms, 5×5×5 k-mesh, further k-points of its own for the field's response, spin-polarised): 31 s on 16 vCPUs (Intel Xeon).", "phonopy, phonon spectrum and thermal properties from given force constants (13 atoms): 3 s on 4 vCPUs (Intel Xeon).", "phonopy, phonon density of states from given force constants (13 atoms): 2 s on 4 vCPUs (Intel Xeon).", "phonopy, phonon dispersion from given force constants (13 atoms): 2 s on 4 vCPUs (Intel Xeon).", "Together these used 11 vCPU-hours."]}}